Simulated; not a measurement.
{"formula": "CoP3", "space_group": "Im-3", "property": "relaxed structure and ground state", "method": {"name": "vdW-DF2", "program": "VASP 6.6.1", "in_general": "The crystal is relaxed with density functional theory in VASP, a plane-wave PAW code, using vdW-DF2, a nonlocal van der Waals functional, with spin. DFT starts from a learned potential's guess (PET-MAD or PET-OMat) where that lies near the starting structure, and from the starting structure too where the guess goes far. A few collinear magnetic orders are tried wherever a moment survives, and the relaxation keeps the starting symmetry unless such an order lowers it. All this is at 0 K, for perfectly ordered crystals, without zero-point energy, spin–orbit coupling or a Hubbard U. VASP gives the energies, forces and stresses, and our own optimiser moves the atoms and the cell, with the stress corrected for the finite cutoff."}, "values": {"volume_Å3_per_atom": 15.84, "density_g_per_cm3": 3.98, "formation_energy_eV_per_atom": -0.331, "band_gap_eV": 0.0, "magnetic_order": "none"}, "structure": {"cell": {"a": 7.974}, "sites": [["Co", "8c", 0.25, 0.25, 0.25], ["P", "24g", 0, 0.1431, 0.3484]], "relaxed_in": "vdW-DF2", "starting_structure": "a measured one from the Crystallography Open Database", "before_relaxation": {"space_group": "Im-3", "cell": {"a": 7.711}, "sites": [["Co", "8c", 0.25, 0.25, 0.25], ["P", "24g", 0, 0.1451, 0.349]]}}, "measured": ["Measured at an unlisted temperature: a = 7.711 Å (Jeitschko et al., Zeitschrift für anorganische und allgemeine Chemie 626, 1112, 2000; COD 1526482). The relaxed volume is 10.6% larger. In the measured cell, the relaxed fractional coordinates put every atom within 0.02 Å of its measured place."], "notes_on_the_results": {"notes": ["Relaxed CoP₃: space group Im-3, 16 atoms in the primitive cell, 15.84 Å³ per atom, 3.98 g/cm³", "Neighbours: Co has 6 P at 2.31 Å [CoP₆ octahedron, angles 84 to 96°]. P has 2 P at 2.28 and 2.42 Å and 2 Co at 2.31 Å. The shortest Co–Co distance is 3.99 Å.", "Formation energy: −0.331 eV per atom, from ferromagnetic hcp Co (space group P6_3/mmc) and black P (space group Cmce; measured enthalpies start from red P or else from white P, which lies higher).", "Magnetism: no moments. No lower state came from starting with parallel spins.", "Band gap (vdW-DF2): none, as the valence and conduction bands overlap, by at least 0.10 eV. The density of states at the Fermi level, averaged over about 0.1 eV, is 0.02 per eV per atom."]}, "run_times": {"this_calculation": ["VASP, vdW-DF2 single point, 5 runs (16 atoms): from 38 s (5×5×5 k-mesh, light settings) to 2.4 min (3×3×3 k-mesh, spin-polarised, light settings) on 32 vCPUs, summing to 6.6 min.", "The learned potential PET-OMat, finite-difference Hessian to precondition DFT's relaxation (16 atoms): 11 s on 4 vCPUs (Intel Xeon).", "VASP, vdW-DF2 relaxation (16 atoms, 5×5×5 k-mesh, 4 steps): 2.8 min on 32 vCPUs (AMD EPYC).", "VASP, vdW-DF2 single point with band energies (16 atoms, 6×6×6 k-mesh, bands at 160 k-points): 4.9 min on 32 vCPUs (AMD EPYC).", "Together these used 7.6 vCPU-hours."]}}